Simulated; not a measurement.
{"formula": "Hg4TeSe3", "space_group": "Pmn2_1", "property": "a calculation that gave no result", "of": {"calculation": "the study of a defect", "settings": {"put": "vacancy", "on": "Se", "light": true}}, "method": {"name": "the study of a defect, for the crystal as relaxed in r²SCAN+rVV10", "program": "dft"}, "notes": ["The remaining notes are on the crystal's structure and ground state.", "The ground state's band edges weren't searched for again with spin–orbit coupling, so its gap with that may be too wide. The ground state's two gaps alone don't show whether spin–orbit coupling has inverted the bands."], "caution": "The crystal's structure or ground state is in some doubt; see the notes after the results.", "structure": {"cell": {"a": 8.812, "b": 7.63, "c": 7.231}, "sites": [["Hg", "2a", 0, 0.1567, 0], ["Hg", "2a", 0, 0.8169, 0.4821], ["Hg", "4b", 0.2425, 0.661, 0.9761], ["Te", "2a", 0, 0.1645, 0.6102], ["Se", "2a", 0, 0.825, 0.1116], ["Se", "4b", 0.2473, 0.3343, 0.1078]], "relaxed_in": "r²SCAN+rVV10", "starting_structure": "a calculated one from the Alexandria database"}, "ground_state": {"method": "r²SCAN+rVV10", "program": "dft", "energy_above_hull_meV_per_atom": 27, "magnetic_order": "none"}, "notes_on_the_results": {"notes": ["The crystal has no gap in HSE06, so its defects have no levels.", "The remaining notes are on the crystal's structure and ground state.", "The ground state's bands, in r²SCAN+rVV10, touch or overlap only slightly, and that functional can close a real gap."]}, "run_times": {"this_calculation": ["r²SCAN single point (16 atoms, 24 k-points): 14 s on 4 vCPUs (Intel Xeon 6975P-C).", "r²SCAN single point (16 atoms, 200 k-points): 17 s on 16 vCPUs (AMD EPYC).", "r²SCAN single point with band energies, 2 runs (16 atoms, 96 k-points): 11 s (bands at 8 k-points) and 28 s (bands at 114 k-points) on 16 vCPUs (AMD EPYC).", "r²SCAN single point with band energies (16 atoms, 96 k-points, bands at 4 k-points): 67 s on 4 vCPUs (Intel Xeon).", "HSE06 single point with band energies (16 atoms, 36 k-points, bands at 1 k-point): 4.0 min on 32 vCPUs (Intel Xeon).", "Together these used 2.5 vCPU-hours."]}}